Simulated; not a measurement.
{"formula": "RaGa2GeS6", "space_group": "P1", "property": "relaxed structure and formation energy", "method": {"name": "r²SCAN", "program": "dft", "known_error": "On compounds other than oxides and halides in our tests, it missed measured formation enthalpies by 0.06 eV per atom and volumes by 1.6% on average."}, "notes": ["A learned potential took the relaxation's first steps, and DFT finished it. No distortion of lower symmetry was looked for, except any that an order of spins or orbitals brings, so the crystal may be unstable against one.", "The values with spin–orbit coupling rest on a further run, with no atom moved. All the others leave it out.", "The hull is built from a list of measured and predicted phases of these elements, in the same method. Most of those were relaxed by a learned potential and then loosely by DFT, which in a few left the potential's cell as it was.", "A label such as Ga1 counts that element's sites, in the structure's order.", "Our list of phases has no other structure of this formula, so none was compared.", "Nearly all the compounds of Ra from which the hull is built are copies of like elements' compounds, so a missing competing phase is likelier than usual.", "Radium has no stable isotope, so this crystal is radioactive.", "The gap in r²SCAN is typically 20 to 30% too narrow, by our tests."], "structure": {"cell": {"a": 6.303, "b": 6.331, "c": 6.426, "alpha": 99.79, "beta": 102, "gamma": 99.52}, "sites": [["Ra", "1a", 0, 0, 0], ["Ga", "1a", 0.2059, 0.4794, 0.5968], ["Ga", "1a", 0.4659, 0.6181, 0.1842], ["Ge", "1a", 0.6199, 0.1968, 0.4569], ["S", "1a", 0.1346, 0.566, 0.2667], ["S", "1a", 0.3003, 0.1433, 0.5515], ["S", "1a", 0.4296, 0.7447, 0.8718], ["S", "1a", 0.5703, 0.2862, 0.1343], ["S", "1a", 0.7455, 0.8862, 0.4226], ["S", "1a", 0.8865, 0.4208, 0.7223]], "relaxed_in": "r²SCAN", "before_relaxation": {"source": "a guess, made by putting other elements into another crystal's structure, with its cell estimated from like compounds, by learned potentials and a fit to DFT's volumes", "space_group": "P1", "cell": {"a": 6.323, "b": 6.353, "c": 6.417, "alpha": 100.01, "beta": 101.3, "gamma": 99.67}, "sites": [["Ra", "1a", 0, 0, 0], ["Ga", "1a", 0.1946, 0.4714, 0.5972], ["Ga", "1a", 0.4586, 0.6114, 0.1826], ["Ge", "1a", 0.6103, 0.1883, 0.4572], ["S", "1a", 0.1276, 0.5589, 0.2673], ["S", "1a", 0.2897, 0.1361, 0.5532], ["S", "1a", 0.4227, 0.7354, 0.8687], ["S", "1a", 0.5646, 0.2806, 0.1353], ["S", "1a", 0.7352, 0.8782, 0.4209], ["S", "1a", 0.8728, 0.4161, 0.721]]}}, "values": {"formation_energy_eV_per_atom": -1.112, "energy_above_hull_meV_per_atom": 0, "cohesive_energy_eV_per_atom": 3.99, "band_gap_eV": 3.22, "gap_is_direct": false, "least_direct_gap_eV": 3.24, "density_g_per_cm3": 4.33, "volume_Å3_per_atom": 24.17, "magnetic_order": "none", "formation_energy_with_spin_orbit_eV_per_atom": -1.11, "band_gap_with_spin_orbit_eV": 3.2, "least_direct_gap_with_spin_orbit_eV": 3.22, "dimensions_of_bonding": 3, "is_polar": true, "nearest_neighbours_Å": {"Ge–S": 2.21, "Ga–S": 2.25, "Ra–S": 3.54}, "neighbours": {"Ra": "12 S at 3.54 to 3.91 Å [RaS₁₂ cuboctahedron]", "Ga1 and Ga2": "4 S at 2.25 to 2.32 Å [GaS₄ tetrahedron, angles 101 to 117°]", "Ge": "4 S (2 at 2.21, 1 at 2.22 and 1 at 2.23 Å) [GeS₄ tetrahedron, angles 102 to 116°]", "S1 and S3": "2 Ga at 2.25 to 2.27 Å (104 to 109° apart) and 2 Ra at 3.54 to 3.60 Å", "S2, S4, S5 and S6": "1 Ge at 2.21 to 2.23 Å, 1 Ga at 2.29 to 2.32 Å (Ge–S–Ga 105 to 108°) and 2 Ra at 3.54 to 3.91 Å"}, "shortest_distances_of_other_pairs_Å": {"Ga–Ga": 3.55, "Ga–Ge": 3.58}, "lowest_mixture_of_other_formulas": [{"formula": "RaGa4S7", "space_group": "Pmn2_1", "share_of_atoms": 0.6, "formation_energy_eV_per_atom": -1.168, "structure_is_by_analogy": true}, {"formula": "RaGe2S5", "space_group": "Fd-3m", "share_of_atoms": 0.4, "formation_energy_eV_per_atom": -0.982, "structure_is_by_analogy": true}], "energy_above_that_mixture_meV_per_atom": -18}, "notes_on_the_results": {"notes": ["Through its 12 S, Ra shares edges with 6 Ra, 6 Ga and 3 Ge, and corners with 4 Ga and 2 Ge. Through its 4 S, each Ga shares edges with 3 Ra, and corners with 2 Ra, 2 Ga (Ga–S–Ga 104 to 109°) and 2 Ge. Through its 4 S, Ge shares edges with 3 Ra, and corners with 2 Ra and 4 Ga.", "The formation energy is relative to bcc Ra, α-Ga, diamond Ge and orthorhombic S₈.", "The relaxed crystal is itself among the listed phases, one built by analogy with a form of BaGa₂GeS₆.", "No moments survive from a start with parallel spins.", "The band gap is indirect, from a point near k = (0.27, 0.28, 0.25) to a point near k = (0.42, 0.39, −0.55). The least direct gap lies at Γ. Here k is in the reciprocal axes of the conventional cell."]}, "run_times": {"relaxation_and_ground_state": ["The learned potential PET-MAD, first guess at the structure, which DFT may not use (10 atoms): 11 s on 4 vCPUs (AMD EPYC).", "r²SCAN single point, 2 runs (10 atoms): 8 s (36 k-points) and 44 s (48 k-points, spin-polarised) on 4 vCPUs (AMD EPYC).", "r²SCAN single point (10 atoms, 180 k-points): 20 s on 16 vCPUs (Intel Xeon).", "r²SCAN relaxation (10 atoms, 48 k-points, 8 steps): 34 s on 16 vCPUs (AMD EPYC).", "r²SCAN single point with band energies (10 atoms, 48 k-points, bands at 154 k-points): 12 s on 16 vCPUs (AMD EPYC).", "r²SCAN single point with band energies, 2 runs (10 atoms, 48 k-points): 13 s (bands at 15 k-points) and 23 s (bands at 52 k-points) on 4 vCPUs (AMD EPYC).", "r²SCAN+SOC single point with band energies (10 atoms, 36 k-points, bands at 14 k-points): 21 s on 16 vCPUs (AMD EPYC).", "Together these used 30 vCPU-minutes."]}}